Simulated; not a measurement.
{"film": "amorphous InGaZnO₄ of low density (5.53 g/cm³)", "defect": "one added H", "series": "Added H atoms in amorphous InGaZnO₄ of low density (5.53 g/cm³), from site to site", "method": "Plane-wave PAW DFT in our DFT code, at the one k-point (¼, ¼, ¼) and at the film's own fixed lattice. r²SCAN found the structures, with the middle of a smooth cutoff at 330 eV in the searches and then at 540 eV. HSE06, DD-PBE0 and HISS are single points at those structures, at 510 eV. DD-PBE0 has 1/ε∞ = 0.292 of exact exchange, by the film's calculated ε∞, and HISS is a double range-separated hybrid. An even number of electrons was relaxed without spin, and then tested for a lower magnetic state in r²SCAN, but in the hybrids only at saddles with a narrow gap. \"HSE06, relaxed\" is no single point, but has each structure converged again in HSE06. At each charge DFT relaxed starting structures about the site, and for a full shell that stayed there a learned potential proposed more. The lowest form at the site was taken, which needn't be the lowest in the cell. Where hops were searched, it then settled, step by step, into any lower minimum that it reaches with its electrons kept, either over less than 0.2 eV or, if that minimum is no hop away, by a way no higher than its lowest hop. Values are for the settled form unless they say otherwise. H was searched throughout one sphere, of radius 3.5 Å about an O, so its forms lie at different places. At +1 it's a hydroxyl. At −1 it was searched as H⁻ on metal, and separately as a hydroxyl beside two electrons that metals trap within 4.2 Å of the H, and a level takes the lower of those in each method unless it says otherwise. That second search mostly began by drawing two metals together as the O between them made way. It had no learned potential, hops or settling, so how fast its form arises is unknown, and charge 0 wasn't started from it. A formation energy has the Fermi level at the conduction edge, counts O from ½O₂ and H from ½H₂ at rest, and has Kumagai and Oba's correction for a charge's images. A level (q/q′) is the Fermi level at which those charges tie. Levels are counted from the same method's conduction edge in the perfect cell, with its atoms at rest, so a negative one is in the gap and a positive one in the band. That edge is at Γ, from a 2×2×2 mesh. Electrons that spread over more than a quarter of the atoms are the band's, and give no value. Atoms' shares and charges, lengths and harmonic wavenumbers are r²SCAN's. A free energy adds the ideal gas and three modes for each atom that comes or goes, and no other change in the film's vibrations or edges. To see whether the glass itself had relaxed, each full shell's form was undone, with any missing O put back in the best of up to 25 holes. A form one hop away wasn't, and may include such a gain. It's the end of one of the lowest few hops, and others may end lower. In, Ga and Zn count as bonded to O within 2.65, 2.35 and 2.5 Å, and to H within 2.45, 2.2 and 2.25. A bond to O is broken or made if it passes that by 0.15 Å on both sides. Coordinates are in Å from the O, the vacant site, the H or the middle of two H.", "film's_making": "The film is modelled by 8 cubic, periodic and stoichiometric cells of 168 atoms, with no surface and no hydrogen of their own. A learned potential cooled each from a melt, at 10 K/ps from 1,900 to 700 K, in a swollen box that it then released, which left it less dense, with wider voids. r²SCAN relaxed the cells to zero pressure, though a cube keeps a shear stress of about 1 GPa, and aged them: it put a vacancy (neutral, and +2) or a proton at each O, or a hydride beside each metal atom, relaxed, undid that and relaxed again, and kept any form that was over 0.04 eV lower with no O–O or metal–metal bond. A wider search can still find lower ones. A sputtered or ALD film isn't made so, and its structure may differ.", "known_errors": "At 34 sites r²SCAN's search was repeated with twice the effort and another seed. Of their 60 forms, 49 kept their energy within 0.05 eV. Seven came out lower, by up to 0.4 eV (about 30% of r²SCAN's gap), and four higher, by up to 0.75. Forms in five compositions were relaxed again in cells eight times as large, in r²SCAN at the lower cutoff and with no new search. Some bare vacancies then gave their electrons to the band, and fell by 0.4 to 1.5 eV (30% of r²SCAN's gap or more), so the small cell can hold forms that a film wouldn't. They were all three neutral ones whose filled level lay within 0.3 eV of the conduction edge, three of 13 from there to 0.7, and seven of nine at +1 within 0.6, but none of 13 deeper forms. With electrons kept at the defect, 39 levels moved by 0.05 eV (root mean square; 4% of that gap), and 81 formation energies by 0.06, but 20 others, in which more than five atoms move over 0.5 Å, by 0.18 (15%). At the same structures, 16 r²SCAN levels differed in VASP by 0.04 eV, and 40 formation energies by 0.07 (root mean squares; 3 and 5% of the gap). From each method's conduction edge, 29 levels lay on average 0.57 eV higher in r²SCAN than in the RPA with G₀W₀'s edge, and 0.40 higher in HSE06 (19 and 14% of G₀W₀'s gap). DD-PBE0's and HISS's differed from the RPA's by 2 and 5% of it (root mean squares), though their gaps are 17% wider. Those tests were made before the hydroxyl was searched at −1. With about twice the starts its energy stayed within 0.05 eV at 17 of 24 sites, fell at six, by up to 0.3 eV (about 25% of r²SCAN's gap), and rose at one, by 0.4. A site then also starts from the whole cell's other minima, which lowered about one in eight, by a median of 0.3 eV and up to 1.2. Others may be missed by as much. In cells eight times as large, 20 forms with two electrons trapped beside one H were relaxed again too. Five of the nine whose filled level lay over r²SCAN's conduction edge or within 0.3 eV of it gave them to the band, but none of 11 deeper ones. With their electrons kept, their levels moved by 0.05 eV (root mean square; 3% of r²SCAN's gap). With the hydroxyl, 13 r²SCAN levels differed in VASP by 0.02 eV (2% of the gap), and 11 lay on average 0.57 eV over the RPA's, HSE06's 0.36 over, DD-PBE0's 0.04 under and HISS's 0.06 over (19, 12, 1 and 2% of G₀W₀'s gap). The correction for images puts its whole charge at the H, which by a model of two point charges lowers its level by about 0.02 eV.", "lab_check": "We found no measured thermodynamic level or formation energy of this defect in an amorphous film, so those and their trends with composition are unchecked. r²SCAN and HSE06 make H a shallow donor in crystalline ZnO, In₂O₃ and β-Ga₂O₃, as H or muonium is observed to be, while DD-PBE0 and HISS put its (+1/−1) level 0.3 eV under β-Ga₂O₃'s conduction edge. In dense amorphous InGaZnO₄ each method makes the lowest H⁺ stabler than the lowest H⁻ up to the conduction edge, in all eight cells, and in HSE06 no neutral atom was stable at any of 58 sites, as measured carriers and muons imply. A hydroxyl beside two trapped electrons, which was searched after that check, is stabler than the cell's lowest H⁺ at the edge in one of them in DD-PBE0 and HISS, and in none in r²SCAN or HSE06. With no bar set, H⁻'s filled level there (at the 50 or so sites where it stood out from the valence band) was on average 27% shallower in HSE06 than a measured state that grows with H but may be OH's, and 3 to 6% deeper in HISS and DD-PBE0. Five of hydrogen's harmonic wavenumbers in crystalline ZnO and In₂O₃ were 5.3% from measured ones in r²SCAN (root mean square, with the stretches' anharmonicity taken out), which just misses our bar of 5%. HSE06's gap of amorphous InGaZnO₄ is 21% under measured ones, and DD-PBE0's and HISS's are 8 to 9% over.", "cell": {"atoms": "In24 Ga24 Zn24 O96", "side_Å": 13.13, "film's_density_g/cm³": 5.53}, "site": "cell 3, site 129, an O that was chosen at random, apart from its cell's others", "cell's_gap_eV": {"r²SCAN": 1.5, "HSE06": 2.61, "DD-PBE0": 3.72, "HISS": 3.56, "HSE06, relaxed": 2.78}, "calculated_static_permittivity_in_the_correction": 11.0, "charges": [{"charge": "+1", "starting_structures": "53, of which 7 went to another place or bonding", "hydrogen_is": "a hydroxyl", "hydrogen": [{"nearest_O_Å": 0.986, "next_O_Å": 1.85, "between_those_O_Å": 2.78, "nearest_O's_metals": "Zn at 2.12 Å (4 O), In at 2.17 Å (5 O), In at 2.21 Å (6 O)", "Bader_charge_e": 0.61}], "from_the_chosen_site_Å": 3.36, "film's_change": {"furthest_move": "Zn by 1.17 Å", "move_over_0.5_Å": "4 Zn and 1 In", "bonds_broken": "1 In–O, 1 Ga–O and 5 Zn–O", "bonds_made": "1 In–O and 3 Zn–O"}, "atoms_within_3.5_Å_xyz": "H 0.00 0.00 0.00; O 0.62 -0.77 0.01; O -0.87 1.46 -0.73; O -0.16 0.62 2.13; In 0.48 -1.39 2.08; Zn 0.51 1.37 -2.16; In 2.59 0.21 -0.24; Zn 0.59 -1.85 -1.81; Ga -2.67 0.82 -0.63; O 1.93 -0.29 -2.24; Ga 0.84 2.15 1.94; O 2.45 1.74 1.22; O -0.51 -1.04 -3.12; O -1.67 -1.76 2.34; In -2.09 0.26 2.77", "H's_wavenumbers_cm⁻¹": [3338, 1056, 938], "formation_energy_eV": {"r²SCAN": -0.74, "HSE06": -0.42, "DD-PBE0": 0.04, "HISS": -0.06, "HSE06, relaxed": -0.39}, "of_which_the_images'_correction_in_r²SCAN_eV": 0.09}, {"charge": "0", "searched_without": "any start from the hydroxyl beside trapped electrons, which with one electron may be a form too, and the lowest", "starting_structures": "2, of which 2 gave electrons to the conduction band", "no_form": "r²SCAN found none here, and the hybrids weren't tried."}, {"charge": "−1", "searched_as": "H⁻ on metal", "starting_structures": "45, of which 19 went to another place or bonding and 1 gave electrons to the conduction band", "hydrogen_is": "H on metal", "hydrogen": [{"nearest_O_Å": 2.565, "its_metals": "Zn at 1.64 Å (4 O), Ga at 1.96 Å (4 O)", "Bader_charge_e": -0.44}], "from_the_chosen_site_Å": 3.75, "film's_change": {"furthest_move": "In by 0.79 Å", "move_over_0.5_Å": "1 In and 2 Zn", "bonds_broken": "1 In–O and 2 Zn–O", "bonds_made": "2 In–O"}, "atoms_within_3.5_Å_xyz": "H 0.00 0.00 0.00; Zn -0.02 -1.27 1.03; Ga -0.19 1.90 -0.44; O -1.89 1.70 0.32; O 1.65 2.10 -0.29; O 0.29 1.58 2.28; O 0.99 -2.58 -0.48; O 1.73 -0.24 -2.39; Zn -2.58 0.33 1.43; O -0.55 1.76 -2.36; Zn 0.75 -1.93 -2.36; O -1.59 -0.84 2.58; In 3.02 0.34 -0.91; O 3.05 0.07 1.18; O -3.09 -1.19 0.12; O 0.97 -1.66 2.77; In 2.31 1.88 1.81; O -1.14 -3.06 1.22", "H's_wavenumbers_cm⁻¹": [1462, 784, 641], "highest_filled_Kohn–Sham_level_with_over_8%_on_H,_where_near_or_over_the_valence_edge_eV": {"HSE06": -2.29, "DD-PBE0": -3.37, "HISS": -3.13, "HSE06, relaxed": -2.33}, "formation_energy_eV": {"r²SCAN": 0.68, "HSE06": 0.54, "DD-PBE0": 0.08, "HISS": 0.22, "HSE06, relaxed": 0.52}, "of_which_the_images'_correction_in_r²SCAN_eV": 0.13, "to_add_for_a_free_energy_eV": {"for its H, against 0.05 bar of H₂": {"100 °C": 0.29}}}, {"charge": "−1", "searched_as": "a hydroxyl beside two trapped electrons", "starting_structures": "100, of which 34 gave electrons to the conduction band, 24 went to another place or bonding and 6 trapped their charge elsewhere in the film", "hydrogen_is": "a hydroxyl", "hydrogen": [{"nearest_O_Å": 0.981, "next_O_Å": 1.83, "between_those_O_Å": 2.79, "nearest_O's_metals": "Zn at 1.93 Å (4 O), Ga at 1.96 Å (5 O)", "Bader_charge_e": 0.61}], "trapped_electrons": {"of_the_highest_filled_level": "Zn with 3 O has 24% (and gains 0.57 e), Zn with 3 O has 20% (and gains 0.53 e)", "closest_of_those_metals": "Zn–Zn at 2.49 Å, against 2.85 in the perfect film"}, "from_the_chosen_site_Å": 3.29, "film's_change": {"furthest_move": "O by 3.13 Å", "move_over_0.5_Å": "5 O, 2 Zn and 1 In", "bonds_broken": "2 In–O, 2 Ga–O and 5 Zn–O", "bonds_made": "1 In–O, 1 Ga–O and 5 Zn–O"}, "atoms_within_3.5_Å_xyz": "H 0.00 0.00 0.00; O 0.89 0.38 0.15; O -1.70 -0.65 0.08; Ga 0.70 2.33 -0.03; Zn -1.58 0.49 1.83; Zn 1.94 -0.62 1.42; O -0.96 2.10 0.91; Zn 1.69 -1.40 -1.86; O 2.05 -2.11 0.03; O 0.40 2.27 -1.97; O 0.39 -0.39 -3.05; Ga -1.84 -2.50 0.01; Ga -3.25 -0.33 -0.95; O -0.16 -2.85 1.93; O 2.79 0.22 -2.07; Ga 1.45 1.14 -2.97", "H's_wavenumbers_cm⁻¹": [3388, 1112, 827], "trapped_electrons'_Kohn–Sham_level_eV": {"r²SCAN": -0.21, "HSE06": -0.69, "DD-PBE0": -1.6, "HISS": -1.1, "HSE06, relaxed": -0.8}, "formation_energy_eV": {"r²SCAN": 0.4, "HSE06": 0.28, "DD-PBE0": -0.12, "HISS": 0.12, "HSE06, relaxed": 0.25}, "of_which_the_images'_correction_in_r²SCAN_eV": 0.09, "relaxed_at_+1,_in_r²SCAN_at_the_lower_cutoff": {"over_the_form_given_at_+1_eV": 0.21, "film's_furthest_atom_from_its_first_place_Å": 3.1}}], "level_(+1/−1)_from_the_conduction_edge_eV": {"r²SCAN": 0.57, "HSE06": 0.35, "DD-PBE0": -0.08, "HISS": 0.09, "HSE06, relaxed": 0.32}, "that_level_with_each_form_at_−1_eV": {"searched as H⁻ on metal": {"r²SCAN": 0.71, "HSE06": 0.48, "DD-PBE0": 0.02, "HISS": 0.14, "HSE06, relaxed": 0.46}, "searched as a hydroxyl beside two trapped electrons": {"r²SCAN": 0.57, "HSE06": 0.35, "DD-PBE0": -0.08, "HISS": 0.09, "HSE06, relaxed": 0.32}}, "stable_charge_at_the_conduction_edge,_before_any_hop": {"r²SCAN": "+1", "HSE06": "+1", "DD-PBE0": "−1", "HISS": "+1", "HSE06, relaxed": "+1"}, "those_methods_agree_on_it": false, "repeats": [{"method": "Exact exchange with RPA correlation in our DFT code, on r²SCAN's orbitals, with a screening cutoff of 200 eV and at the same k-point and structures. The program warns of so coarse a mesh, but in one InGaZnO₄ cell a 2×2×2 one moved a level and two barriers by under 0.01 eV (about 1% of a barrier). The gap and the edge are G₀W₀'s, on r²SCAN, with a 2×2×2 mesh and a screening cutoff of 100 eV, and the images' correction is r²SCAN's.", "cell's_gap_eV": 3.12, "level_(+1/−1)_with_the_first_form_at_−1,_from_the_conduction_edge_eV": 0.06}], "notes": ["At charge +1, the film doesn't go back once the defect is undone, but in r²SCAN stays 0.31 eV over where it began.", "In the first form at −1, it settled outside the places or the bonding that were searched, and the values are for where it went.", "HSE06's relaxation of the perfect film moved an atom by 0.6 Å, so its formation energies may include a change of the film's own.", "In the second form at −1, in r²SCAN, the highest filled level lies over the conduction edge or within 0.3 eV of it, so in a larger cell the band may take its electrons.", "In the second form at −1, a start whose charge was trapped further off, and so doesn't count as this defect's, lay 0.2 eV lower in the search.", "In the second form at −1, the film doesn't go back once the defect is undone, but in r²SCAN stays 0.38 eV over where it began."], "note_on_the_runs": "A run of rough relaxations has up to four, with the time of all and the steps of the longest.", "run_times": ["rough r²SCAN relaxations of a search, in our DFT code, 34 runs (168 to 169 atoms): 60 to 726 s each on 8 vCPUs (AMD EPYC).", "relaxations with a learned potential, and not DFT, 2 runs (169 atoms): 5 to 9 s each on one shared H100.", "r²SCAN relaxation and single point, in our DFT code, 7 runs (168 to 169 atoms): 216 to 468 s each on 8 vCPUs (AMD EPYC, Intel Xeon).", "single points in HSE06, DD-PBE0, HISS, with the search for lower states, in our DFT code, 3 runs (168 to 169 atoms): 41 to 55 s each on one H200.", "HSE06 relaxation and single point, in our DFT code, 3 runs (168 to 169 atoms): 24 to 29 s each on one H200.", "r²SCAN force constants by finite differences, in our DFT code, 3 runs (169 atoms): 227 to 787 s each on 8 vCPUs (AMD EPYC, Intel Xeon).", "the molecule H₂ in each method, in our DFT code (2 atoms): 53 s on one H200.", "rough r²SCAN relaxations of a search, in our DFT code, 27 runs (168 to 169 atoms): 223 to 2,691 s each on 4 vCPUs (AMD EPYC, Intel Xeon).", "single points in HSE06, DD-PBE0, HISS, with the search for lower states, in our DFT code (169 atoms): 59 s on one H100.", "HSE06 relaxation and single point, in our DFT code (169 atoms): 26 s on one H100.", "single point with r²SCAN, then GW, in our DFT code (168 atoms): 38 s on one H200.", "single point with r²SCAN, then the RPA, in our DFT code, 2 runs (169 atoms): 98 to 101 s each on one H200.", "single points in r²SCAN, HSE06, DD-PBE0, HISS, with the search for lower states, in our DFT code (168 atoms): 135 s on one H200.", "single points in HSE06, with the search for lower states, in our DFT code (168 atoms): 38 s on one H200."]}